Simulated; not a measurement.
{"formula": "SrMg2MoN4", "space_group": "Pmn2_1", "property": "elastic stiffness", "method": {"name": "r²SCAN, from the stresses under strains of about 1% with the atoms relaxed, at 0 K", "program": "dft", "known_error": "In our tests of r²SCAN on semiconductors and insulators without moments, the bulk modulus was typically 6% from the measured one (167 crystals), and the shear modulus 4%, mostly too high (57)."}, "notes": ["The constants are the independent ones, in Voigt's notation, with x along a and y in the plane of a and b.", "The first three moduli are a polycrystal's, as Hill's means of Reuss's and Voigt's bounds, and they give the sound speeds and the Debye temperature. The hydrostatic bulk modulus is a single crystal's, in the limit of zero pressure. The minimum conductivity is Cahill's estimate of what vibrations alone would carry in the same solid fully disordered, at high temperature, and isn't the crystal's.", "An elastically stable crystal can still have unstable vibrations.", "The remaining notes are on the crystal's structure and ground state.", "The gap in r²SCAN is typically 20 to 30% too narrow, by our tests."], "values": {"bulk_modulus_GPa": 105, "shear_modulus_GPa": 44.0, "young_modulus_GPa": 116, "poisson_ratio": 0.32, "elastically_stable": true, "elastic_constants_GPa": {"C11": 189, "C12": 109, "C13": 91.8, "C22": 126, "C23": 53.0, "C33": 175, "C44": 33.0, "C55": 64.6, "C66": 65.5}, "density_g_per_cm3": 4.09, "hydrostatic_bulk_modulus_GPa": 98.6, "bulk_modulus_bounds_GPa": [98.6, 111], "shear_modulus_bounds_GPa": [39.6, 48.4], "universal_anisotropy_index": 1.2, "bulk_over_shear_modulus": 2.38, "young_moduli_along_x_y_z_GPa": [80.4, 62.8, 131], "linear_compressibilities_along_x_y_z_per_TPa": [-0.51, 6.72, 3.95], "longitudinal_sound_speed_km_per_s": 6.32, "transverse_sound_speed_km_per_s": 3.28, "mean_sound_speed_km_per_s": 3.67, "debye_temperature_K": 447, "minimum_lattice_thermal_conductivity_W_per_m_K": 1.2}, "structure": {"cell": {"a": 7.458, "b": 5.736, "c": 5.467}, "sites": [["Sr", "2a", 0, 0.1821, 0], ["Mg", "4b", 0.2467, 0.3286, 0.4843], ["Mo", "2a", 0, 0.8035, 0.4766], ["N", "2a", 0, 0.1313, 0.5218], ["N", "2a", 0, 0.7565, 0.1394], ["N", "4b", 0.2009, 0.6647, 0.6103]], "relaxed_in": "r²SCAN", "starting_structure": "a calculated one from the Alexandria database"}, "ground_state": {"method": "r²SCAN", "program": "dft", "energy_above_hull_meV_per_atom": 25, "magnetic_order": "none"}, "run_times": {"this_property": ["r²SCAN relaxation in a fixed cell for the elastic constants, 7 runs (16 atoms, 72 k-points): from 9 s (2 steps) to 20 s (5 steps) on 16 vCPUs (AMD EPYC), summing to 1.9 min."]}}